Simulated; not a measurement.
{"film": "amorphous Ga–Zn oxide (Ga:Zn = 5:1)", "defect": "an added water molecule", "series": "Water molecules in amorphous Ga–Zn oxide (Ga:Zn = 5:1), from site to site", "method": "Plane-wave PAW DFT in our DFT code, at the one k-point (¼, ¼, ¼) and at the film's own fixed lattice. r²SCAN found the structures, with the middle of a smooth cutoff at 330 eV in the searches and then at 540 eV. HSE06, DD-PBE0 and HISS are single points at those structures, at 510 eV. DD-PBE0 has 1/ε∞ = 0.309 of exact exchange, by the film's calculated ε∞, and HISS is a double range-separated hybrid. An even number of electrons was relaxed without spin, and then tested for a lower magnetic state in r²SCAN, but not in the hybrids. \"HSE06, relaxed\" is no single point, but has each structure converged again in HSE06. At each charge DFT relaxed starting structures about the site. Where a first round of those gave a form of the wanted sort, with an even number of electrons, a learned potential proposed more. The lowest form of that sort was taken, which needn't be the lowest in the cell. Where hops were searched, it then settled, step by step, into any lower minimum that it reaches with its charge kept, either over less than 0.2 eV or, if that minimum is no hop away, by a way no higher than its lowest hop. The film wasn't annealed about it. Only the neutral molecule was searched, whole or split into two hydroxyls. For those, each H in turn was also tried on every O within 6 Å of the chosen one, so they needn't be neighbours. The first starts lay within about 3.5 Å of the chosen O, and were followed wherever they relaxed to. No dispersion correction was added, which would lower a molecule's energy in the film. Its turning and rattling are treated as harmonic vibrations, which is crude in a wide void. A formation energy counts from the free molecule at rest. The edges are from a 2×2×2 mesh through Γ. Electrons that spread over more than a quarter of the atoms are the band's, and give no value. Atoms' charges and spins, lengths and harmonic wavenumbers are r²SCAN's, the last with all but the defect's own atoms held. A free energy adds the ideal gases, those atoms' modes and an O₂'s spin states, less the chosen O's three modes for each O of the film that those atoms include or replace, and no other change in the film's vibrations or edges. To see whether the glass itself had relaxed, each of r²SCAN's forms was undone and relaxed, which can miss a gain. A form one hop away wasn't, and may include one. It's the end of a hop that was recorded, and others may end lower. In, Ga and Zn count as bonded to O, F or N within 2.65, 2.35 and 2.5 Å, and to Cl within 0.35 more. Two anions are bonded within 2.1 Å, or 2.3 with Cl. A metal's count of O leaves out an added O₂. Its bond to O is broken or made if it passes that length by 0.15 Å on both sides. Coordinates are in Å from the middle of the defect's anions, or from the O that has most of a lone hole, as are a form's distances to the chosen site and to other forms. The film's change leaves out any atom that is added or taken out, with its bonds.", "film's_making": "The film is modelled by 8 cubic, periodic and stoichiometric cells of 174 atoms, with no surface and no hydrogen of their own. A learned potential cooled each from a melt, at 10 K/ps from 1,900 to 700 K, at no pressure. r²SCAN relaxed the cells to zero pressure, though a cube keeps a shear stress of about 1 GPa, and aged them: it put a vacancy (neutral, and +2) or a proton at each O, or a hydride beside each metal atom, relaxed, undid that and relaxed again, and kept any form that was over 0.04 eV lower with no O–O or metal–metal bond. A wider search can still find lower ones. A sputtered or ALD film isn't made so, and its structure may differ.", "known_errors": "At 30 sites of ten such defects in three compositions, r²SCAN's search was repeated with up to twice the starts and other random shakes. Of their 55 forms, 51 kept their energy within 0.05 eV. The other four differed by 0.3 to 0.5 eV (20 to 35% of r²SCAN's mean gap), two each way, so a search can miss a lower form. In cells four times as large, relaxed again in r²SCAN at the lower cutoff and with no new search, 55 formation energies moved by 0.13 eV, and 39 levels by 0.12 (root mean squares; both about 9% of that gap). Those of charged added O, of two holes and of two trapped electrons moved by up to 0.5. At the same structures, 16 r²SCAN levels differed in VASP by 0.04 eV, and 47 formation energies by 0.08 (root mean squares; 3 and 6% of that gap).", "lab_check": "No energy or level of this defect in an amorphous film was compared with a measurement, so those and their trends with composition are unchecked. In crystals, the enthalpies of making Zn(OH)₂, GaOOH and In(OH)₃ from their metals' oxides and water vapour were compared with measured ones, at 298 K and with r²SCAN's harmonic modes. HSE06's were 20% off (0.14 eV for each H₂O; a root mean square), within our bar of 0.2 eV, DD-PBE0's 19%, HISS's 18% and r²SCAN's 6%. HSE06's changes between metals were off by 97% of the measured changes (0.2 eV), which misses our bar of 50%, mostly as it binds GaOOH's water too weakly. The other hybrids' were about as far off, and r²SCAN's by 25%.", "cell": {"atoms": "Ga60 Zn12 O102", "side_Å": 12.89, "film's_density_g/cm³": 5.2}, "site": "cell 2, site 107, an O that was chosen beside its cell's widest void", "cell's_gap_eV": {"r²SCAN": 2.14, "HSE06": 3.33, "DD-PBE0": 4.63, "HISS": 4.25, "HSE06, relaxed": 3.37}, "charges": [{"charge": "0", "starting_structures": "181", "it_is": "a whole molecule", "its_anions": [{"atom": "O", "its_metals_(and_how_many_O_each_has)": "Ga at 1.96 Å (5 O)", "Bader_charge_e": -1.28}], "hydrogen": [{"nearest_O_Å": 1.085, "next_O_Å": 1.33, "between_those_O_Å": 2.4, "nearest_O's_metals": "Ga at 1.96 Å (5 O)", "other_H_Å": 1.637, "Bader_charge_e": 0.66}, {"nearest_O_Å": 0.97, "next_O_Å": 1.94, "between_those_O_Å": 2.74, "nearest_O's_metals": "Ga at 1.96 Å (5 O)", "other_H_Å": 1.637, "Bader_charge_e": 0.63}], "from_the_chosen_site_Å": 3.03, "film's_change": {"furthest_move": "O by 0.67 Å", "move_over_0.5_Å": "4 O, 1 Ga and 1 Zn", "bonds_broken": "3 Ga–O and 1 Zn–O", "bonds_made": "4 Ga–O and 1 Zn–O"}, "atoms_within_3.5_Å_xyz": "O 0.00 0.00 0.00; H -0.04 -0.09 0.96; H 1.06 0.04 -0.25; Ga -1.16 0.99 -1.24; O 2.27 0.32 -0.70; Zn -1.17 -2.09 -0.85; O -1.36 -0.62 -2.17; O 0.95 -1.01 2.36; O -1.99 1.92 0.19; O 0.45 -2.78 0.06; O -2.55 -1.27 0.45; O 0.14 2.09 -2.01; O 0.83 2.45 1.52; Ga 1.93 1.73 -1.77; Ga -0.90 2.88 1.29; Ga 1.03 -2.80 1.79", "its_own_atoms'_wavenumbers_cm⁻¹": [3648, 1741, 1642, 1145, 711, 596, 484, 328, 225], "formation_energy_eV": {"r²SCAN": -1.32, "HSE06": -1.1, "DD-PBE0": -1.19, "HISS": -1.36, "HSE06, relaxed": -1.1}, "to_add_for_a_free_energy_eV": {"against": "0.01 bar of H₂O"}, "lowest_form_of_the_other_sort": {"it_is": "two hydroxyls", "its_anions": [{"atom": "O", "its_metals_(and_how_many_O_each_has)": "Ga at 2.03 Å (5 O), Ga at 2.04 Å (6 O), Zn at 2.41 Å (5 O)", "Bader_charge_e": -1.28}, {"atom": "O", "its_metals_(and_how_many_O_each_has)": "Ga at 1.85 Å (4 O), Ga at 1.98 Å (5 O)", "Bader_charge_e": -1.29}], "hydrogen": [{"nearest_O_Å": 0.993, "next_O_Å": 1.75, "between_those_O_Å": 2.67, "nearest_O's_metals": "Ga at 1.85 Å (4 O), Ga at 1.98 Å (5 O)", "other_H_Å": 3.159, "Bader_charge_e": 0.65}, {"nearest_O_Å": 0.979, "next_O_Å": 1.86, "between_those_O_Å": 2.8, "nearest_O's_metals": "Ga at 2.03 Å (5 O), Ga at 2.04 Å (6 O), Zn at 2.41 Å (5 O)", "other_H_Å": 3.159, "Bader_charge_e": 0.6}], "from_the_chosen_site_Å": 4.22, "film's_change": {"furthest_move": "O by 1.11 Å", "move_over_0.5_Å": "5 O", "bonds_broken": "2 Ga–O", "bonds_made": "3 Ga–O"}, "its_own_atoms'_wavenumbers_cm⁻¹": [3445, 3203, 1152, 1058, 958, 878, 560, 456, 411, 337, 321, 271], "formation_energy_eV": {"r²SCAN": -1.25, "HSE06": -0.9, "DD-PBE0": -0.91, "HISS": -0.91, "HSE06, relaxed": -0.93}, "to_add_for_a_free_energy_eV": {"against": "0.01 bar of H₂O", "100 °C": 0.87}}}], "two_hydroxyls_over_the_whole_molecule_eV": {"r²SCAN": 0.07, "HSE06": 0.2, "DD-PBE0": 0.28, "HISS": 0.44, "HSE06, relaxed": 0.16}, "note_on_the_runs": "A run of rough relaxations has up to four, with the time of all and the steps of the longest.", "run_times": ["rough r²SCAN relaxations of a search, in our DFT code, 51 runs (174 to 177 atoms): 88 to 2,523 s each on 4 vCPUs (AMD EPYC, Intel Xeon).", "relaxations with a learned potential, and not DFT (177 atoms): 9 s on one shared H100.", "r²SCAN relaxation and single point, in our DFT code, 5 runs (174 to 177 atoms): 219 to 539 s each on 8 vCPUs (AMD EPYC, AMD EPYC 9755, Intel Xeon).", "single points in HSE06, DD-PBE0, HISS, with the search for lower states, in our DFT code, 2 runs (177 atoms): 38 to 40 s each on one H100.", "HSE06 relaxation and single point, in our DFT code, 2 runs (177 atoms): 23 s each on one H100.", "r²SCAN force constants by finite differences, in our DFT code, 3 runs (174 to 177 atoms): 356 to 1,233 s each on 8 vCPUs (Intel Xeon).", "the molecule H₂O in each method, with its modes, in our DFT code (3 atoms): 202 s on 8 vCPUs (AMD EPYC).", "single points in HSE06, DD-PBE0, HISS, with the search for lower states, in our DFT code (174 atoms): 733 s on 16 vCPUs (AMD EPYC).", "HSE06 relaxation and single point, in our DFT code (174 atoms): 529 s on 16 vCPUs (Intel Xeon).", "single points in r²SCAN, HSE06, DD-PBE0, HISS, with the search for lower states, in our DFT code (174 atoms): 7,914 s on 32 vCPUs (Intel Xeon).", "single points in HSE06, with the search for lower states, in our DFT code (174 atoms): 40 s on one H100."]}